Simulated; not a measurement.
{"formula": "Rb3YAc2S6", "space_group": "C2/m", "property": "electric field gradients and quadrupole couplings", "method": {"name": "r²SCAN+rVV10", "program": "dft", "known_error": "In our tests on 74 crystals, 83 quadrupole couplings of various elements lay typically 10% from the measured ones, and within 25% four times in five, though small ones can be far off."}, "notes": ["The gradients are for atoms at rest. Vzz is the tensor's principal value of largest size. A coupling is the size of eQVzz/h, for the isotope's tabulated quadrupole moment Q (Stone, IAEA, INDC(NDS)-0833, 2021). A site's number counts its element's sites in the structure's order.", "We haven't compared a gradient at Ac with measurement, so the known error doesn't cover it.", "The values leave out spin–orbit coupling.", "The remaining notes are on the crystal's structure and ground state.", "The gap in r²SCAN+rVV10 is typically 20 to 30% too narrow, by our tests."], "structure": {"cell": {"a": 7.462, "b": 12.925, "c": 8.022, "beta": 108.11}, "sites": [["Rb", "2a", 0, 0, 0], ["Rb", "4g", 0, 0.332, 0], ["Y", "2d", 0, 0.5, 0.5], ["Ac", "4h", 0, 0.1665, 0.5], ["S", "4i", 0.2538, 0, 0.702], ["S", "8j", 0.2243, 0.343, 0.702]], "relaxed_in": "r²SCAN+rVV10", "starting_structure": "a calculated one from the Alexandria database"}, "values": {"sites": {"Rb1": {"Vzz_1e21_V_per_m2": -5.26, "asymmetry": 0.2, "Vzz_axis": "at 39° to its shortest bond (to S)", "isotope": "87Rb", "quadrupole_coupling_size_MHz": 17.0, "highest_NQR_line_MHz": 8.54}, "Rb2": {"Vzz_1e21_V_per_m2": -4.64, "asymmetry": 0.03, "Vzz_axis": "at 37° to its shortest bond (to S)", "isotope": "87Rb", "quadrupole_coupling_size_MHz": 15.0, "highest_NQR_line_MHz": 7.48}, "Y": {"Vzz_1e21_V_per_m2": 1.46, "asymmetry": 0.04}, "Ac": {"Vzz_1e21_V_per_m2": 17.3, "asymmetry": 0.0}, "S1": {"Vzz_1e21_V_per_m2": 1.55, "asymmetry": 0.09, "isotope": "33S", "quadrupole_coupling_size_MHz": 2.6, "highest_NQR_line_MHz": 1.3}, "S2": {"Vzz_1e21_V_per_m2": 1.55, "asymmetry": 0.13, "isotope": "33S", "quadrupole_coupling_size_MHz": 2.59, "highest_NQR_line_MHz": 1.3}}}, "ground_state": {"method": "r²SCAN+rVV10", "program": "dft", "energy_above_hull_meV_per_atom": 15, "magnetic_order": "none"}, "run_times": {"this_property": ["r²SCAN+rVV10 single point with electric field gradients (12 atoms, 5×5×5 k-mesh): 15 s on 16 vCPUs (Intel Xeon)."]}}